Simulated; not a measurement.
{"formula": "ScNiSb", "space_group": "F-43m", "property": "Bader charges", "method": {"name": "r²SCAN, with Bader's analysis of the density", "program": "our DFT code", "known_error": "In our tests on over 100 crystals, our DFT code's and VASP's mean charges of an element differed by 0.01 e in the median, and by about 0.3 e at most, in perchlorates, where our DFT code's match a calculation with all the electrons."}, "notes": ["A Bader charge is not an oxidation state: in a salt it's usually smaller, and in an alloy it also counts how the atoms share the space.", "Our own script averages the atoms' charges, and gives any maximum of the density on a bond between two like atoms of a non-metal or metalloid to those atoms.", "The values leave out spin–orbit coupling."], "caution": "The crystal's structure or ground state is in some doubt; see the notes after the results.", "structure": {"cell": {"a": 6.077}, "sites": [["Sc", "4a", 0, 0, 0], ["Ni", "4c", 0.25, 0.25, 0.25], ["Sb", "4b", 0.5, 0.5, 0.5]], "relaxed_in": "r²SCAN", "starting_structure": "a calculated one from the Materials Project"}, "values": {"mean_charges_e": {"Sc": 1.54, "Ni": -0.84, "Sb": -0.71}, "mean_basin_volumes_Å3": {"Sc": 11.2, "Ni": 16.6, "Sb": 28.3}}, "ground_state": {"method": "r²SCAN", "program": "our DFT code", "energy_above_hull_meV_per_atom": 0, "magnetic_order": "none"}, "notes_on_the_results": {"notes": ["The remaining notes are on the crystal's structure and ground state.", "Without spin–orbit coupling, a narrow gap in r²SCAN of a compound of Sb, Te, Hg or Tl can be too wide as well as too narrow."]}, "run_times": {"this_property": ["Our DFT code, r²SCAN single point with Bader charges (3 atoms, 9×9×9 k-mesh): 5 s on 4 vCPUs (Intel Xeon)."]}}